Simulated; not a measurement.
{"material": "amorphous C₅₀Si₂₆H₂₄ at 2.447 g/cm³", "family": "covalent amorphous films", "design": {"base": "C", "second": "H", "second_percent": 24, "third": "Si", "third_percent": 26, "fourth": null, "fourth_percent": 0, "packing": 98}, "nominal_atomic_percent": {"C": 50.0, "H": 24.0, "Si": 26.0}, "method": "One cell of this glass, which learned potentials quenched from the melt and DFT then relaxed. One cell's values scatter about the glass's. Springs hindered gas molecules from forming while it was hot, and where there is Si they also hinder any O from bonding to C or H. The density is an input. So fast a quench leaves far more dangling bonds than a real film has, and the composition may really crystallise or unmix. VASP then calculated the cells in r²SCAN+rVV10 at one k-point, without spin. A cell counts as relaxed if no force is over 0.15 eV/Å. A learned potential proposes how the ions follow a strain or a field, and directions in which it slides are pinned. That can leave one cell's modulus a fifth too high. The moduli are Voigt's averages, an upper bound. Neighbours are counted within 0.4 Å of the sum of their covalent radii but not across four-membered rings, and their means are over the atoms other than hydrogen. The mean bond length averages each kind of bond's median, and leaves out bonds to hydrogen. The formation energy is from the elements' crystals and molecules, whose runs had their own cutoff and k-meshes, with no correction. The electrons' responses are plain r²SCAN's. The spectrum is of independent electrons on a finer mesh, with the empty bands raised by HSE06's shift. The index is at 633 nm, from ε∞ in a finite field, with that spectrum's dispersion. A defect's absorption can pull a cell's index below √ε∞.", "check_against_measurements": {"summary": "Against measurements on deposited films, at their measured densities, this method's mean error, and its root-mean-square error in a change, were: Young's modulus 15% high and 31% (9 cases, and 4 with no value); index 31% high and 76% (10 cases, and 7 with no value); dielectric constant κ 4% low and 23% (13 cases, and 1 with no value). Over amorphous materials of all sorts, they were 1% high and 2% for 50 bond lengths, and 1% high and 13% for 53 coordination numbers. The index did no better than predicting no change. No formation energy or thermal conductivity was compared.", "properties": {"Young's modulus": {"bar": "missed, with an error in a change of 31%, against a bar of 22% and 143% for predicting no change", "least_change_taken_as_resolved": "37%"}, "dielectric constant κ": {"bar": "missed, with an error in a change of 23%, against a bar of 15% and 40% for predicting no change", "least_change_taken_as_resolved": "27%"}, "mean bond length": {"bar": "missed, with an error in a change of 2.7% among films, against a bar of 2% and 22% for predicting no change", "least_change_taken_as_resolved": "4%"}, "mean coordination number": {"bar": "missed, with an error in a change of 13% (15% among films), against a bar of 10% and 69% for predicting no change", "least_change_taken_as_resolved": "17%"}}, "failed": {"refractive index": "an error in a change of 76%, against a bar of 3.5% and 18% for predicting no change"}}, "atoms_in_the_cell": {"C": 62, "H": 30, "Si": 32}, "density_g_per_cm3": 2.447, "youngs_modulus_gpa": 195.217, "mean_coordination": 3.915, "mean_bond_length_angstrom": 1.795, "formation_energy_ev_per_atom": 0.21, "pressure_gpa": 5.78, "bulk_modulus_gpa": 122.233, "shear_modulus_gpa": 79.111, "hse06_gap_between_levels_at_gamma_ev": 0.308, "failures": ["It gave no response to a field. Its gap in r²SCAN is under 0.25 eV, which is too narrow for a finite field."], "structure_from_the_learned_potential": {"cubic_cell_side_angstrom": 10.433, "positions_angstrom": {"C": [[4.376, 5.519, 5.973], [1.184, 5.085, 5.304], [4.771, 4.437, 3.32], [4.363, 5.762, 0.685], [6.99, 9.261, 2.893], [3.344, 3.935, 3.593], [3.942, 8.541, 5.872], [2.226, 1.656, 3.396], [7.308, 2.783, 4.412], [1.255, 9.052, 9.092], [4.969, 2.505, 8.915], [2.428, 6.659, 7.55], [5.233, 7.763, 8.159], [2.883, 2.837, 2.567], [4.285, 8.907, 8.618], [6.496, 8.344, 4.012], [9.611, 8.52, 6.956], [3.184, 3.275, 4.97], [4.075, 2.211, 1.835], [5.368, 1.668, 2.583], [9.075, 6.44, 4.349], [0.225, 9.642, 6.7], [6.808, 3.921, 0.784], [9.167, 8.083, 2.268], [6.963, 10.272, 9.396], [3.316, 8.675, 0.992], [7.112, 7.228, 1.466], [2.903, 0.266, 3.476], [6.566, 6.425, 2.393], [2.933, 1.333, 9.619], [4.189, 9.999, 3.651], [1.462, 9.075, 7.469], [7.767, 0.162, 5.623], [4.427, 2.585, 5.537], [10.163, 6.901, 8.917], [1.732, 4.136, 10.231], [6.274, 0.374, 5.631], [6.492, 6.829, 3.855], [2.925, 3.314, 7.688], [10.347, 2.861, 2.018], [7.785, 8.508, 1.804], [1.029, 5.469, 2.274], [1.349, 6.511, 1.218], [10.37, 7.195, 7.33], [1.968, 2.342, 4.753], [10.409, 8.28, 9.651], [7.591, 6.153, 4.759], [4.38, 9.809, 0.888], [9.046, 4.177, 6.508], [4.356, 1.358, 9.256], [1.329, 0.472, 1.115], [9.728, 2.792, 6.11], [4.166, 3.716, 8.565], [3.347, 6.842, 3.462], [0.354, 1.691, 8.808], [9.859, 3.588, 3.269], [2.622, 6.452, 9.055], [1.375, 7.568, 7.255], [9.355, 7.923, 3.763], [1.87, 9.604, 3.745], [9.793, 0.551, 3.921], [1.715, 1.288, 5.827]], "H": [[7.443, 0.479, 10.138], [5.922, 0.722, 6.608], [7.149, 0.286, 8.417], [7.241, 4.554, 0.005], [6.123, 8.152, 7.649], [9.131, 6.589, 9.107], [6.043, 2.546, 8.757], [10.421, 8.08, 3.962], [4.971, 6.46, 0.096], [8.978, 8.347, 6.089], [9.841, 2.056, 9.209], [8.881, 5.413, 1.626], [8.905, 3.178, 3.51], [7.645, 3.602, 1.401], [4.433, 2.879, 1.048], [5.592, 7.144, 8.981], [6.211, 2.17, 2.124], [6.373, 3.051, 0.307], [9.534, 8.917, 9.503], [8.121, 10.212, 6.577], [7.445, 6.683, 5.719], [9.604, 2.827, 1.217], [7.449, 9.299, 9.41], [7.891, 9.131, 0.92], [4.909, 4.386, 8.041], [8.914, 8.783, 7.751], [7.17, 6.91, 0.424], [8.792, 4.242, 7.57], [5.485, 3.752, 3.751], [7.358, 3.066, 3.365]], "Si": [[3.324, 1.584, 6.75], [4.818, 6.02, 4.244], [1.714, 9.309, 1.884], [1.461, 3.751, 1.556], [5.605, 4.976, 1.764], [5.43, 10.244, 2.358], [10.061, 5.823, 5.947], [8.414, 9.595, 4.128], [2.878, 8.225, 9.639], [9.689, 5.37, 2.853], [5.125, 10.157, 9.65], [2.683, 4.645, 6.312], [3.319, 9.699, 7.189], [4.096, 7.045, 6.896], [0.462, 3.429, 4.81], [8.689, 1.657, 5.002], [1.077, 5.87, 9.883], [1.847, 2.768, 9.069], [0.128, 7.953, 1.128], [2.133, 5.453, 3.736], [5.395, 4.051, 6.253], [3.183, 0.865, 0.964], [1.281, 0.371, 9.723], [5.719, 1.788, 4.476], [3.214, 6.946, 1.597], [0.245, 1.39, 7.006], [7.488, 4.338, 5.45], [3.209, 8.477, 4.203], [0.504, 1.241, 2.566], [5.357, 9.346, 5.025], [0.734, 10.285, 5.026], [3.403, 4.947, 9.808]]}}, "structure_relaxed_by_dft": {"cubic_cell_side_angstrom": 10.433, "positions_angstrom": {"C": [[4.335, 5.505, 6.002], [1.18, 5.088, 5.338], [4.756, 4.414, 3.336], [4.361, 5.712, 0.685], [6.994, 9.259, 2.883], [3.334, 3.913, 3.587], [3.967, 8.549, 5.846], [2.229, 1.648, 3.396], [7.305, 2.805, 4.42], [1.258, 9.041, 9.076], [5.0, 2.508, 8.864], [2.478, 6.851, 7.601], [5.285, 7.765, 8.16], [2.895, 2.815, 2.574], [4.303, 8.899, 8.598], [6.54, 8.339, 4.049], [9.577, 8.529, 6.995], [3.163, 3.256, 4.955], [4.09, 2.227, 1.82], [5.385, 1.671, 2.555], [9.062, 6.436, 4.382], [0.176, 9.682, 6.708], [6.808, 3.915, 0.76], [9.155, 8.062, 2.266], [7.002, 10.294, 9.384], [3.33, 8.667, 0.979], [7.027, 7.225, 1.473], [2.91, 0.248, 3.569], [6.537, 6.409, 2.419], [2.946, 1.338, 9.53], [4.177, 9.967, 3.587], [1.435, 9.122, 7.432], [7.769, 0.173, 5.612], [4.405, 2.547, 5.524], [10.14, 6.913, 8.956], [1.729, 4.129, 10.226], [6.27, 0.395, 5.62], [6.485, 6.823, 3.886], [2.93, 3.316, 7.675], [10.334, 2.85, 2.003], [7.763, 8.468, 1.793], [1.012, 5.465, 2.275], [1.356, 6.506, 1.212], [10.36, 7.219, 7.408], [1.958, 2.323, 4.738], [10.429, 8.298, 9.679], [7.582, 6.158, 4.797], [4.386, 9.836, 0.851], [9.051, 4.167, 6.554], [4.381, 1.348, 9.165], [1.402, 0.478, 1.109], [9.728, 2.785, 6.118], [4.196, 3.711, 8.521], [3.336, 6.821, 3.459], [0.343, 1.675, 8.82], [9.858, 3.589, 3.263], [2.595, 6.407, 9.019], [1.364, 7.623, 7.268], [9.353, 7.912, 3.765], [1.865, 9.592, 3.764], [9.801, 0.561, 3.904], [1.711, 1.275, 5.835]], "H": [[7.468, 0.479, 10.161], [5.903, 0.739, 6.596], [7.204, 0.335, 8.416], [7.189, 4.592, 10.414], [6.19, 8.169, 7.682], [9.104, 6.612, 9.171], [6.081, 2.552, 8.744], [10.426, 8.066, 3.966], [4.977, 6.41, 0.098], [8.955, 8.322, 6.126], [9.816, 2.018, 9.216], [8.818, 5.385, 1.652], [8.905, 3.174, 3.5], [7.679, 3.593, 1.332], [4.442, 2.935, 1.06], [5.619, 7.135, 8.99], [6.239, 2.191, 2.126], [6.367, 3.05, 0.268], [9.55, 8.942, 9.548], [8.112, 10.199, 6.559], [7.413, 6.681, 5.767], [9.595, 2.838, 1.192], [7.491, 9.318, 9.384], [7.86, 9.098, 0.908], [4.891, 4.467, 8.053], [8.877, 8.799, 7.789], [7.015, 6.916, 0.423], [8.833, 4.226, 7.63], [5.488, 3.756, 3.786], [7.343, 3.141, 3.384]], "Si": [[3.328, 1.569, 6.745], [4.804, 6.006, 4.255], [1.754, 9.302, 1.883], [1.448, 3.739, 1.554], [5.606, 4.941, 1.782], [5.454, 10.244, 2.315], [10.061, 5.835, 5.98], [8.4, 9.572, 4.118], [2.888, 8.215, 9.612], [9.665, 5.381, 2.855], [5.154, 10.153, 9.617], [2.697, 4.552, 6.247], [3.319, 9.683, 7.168], [4.139, 7.073, 6.891], [0.453, 3.419, 4.811], [8.696, 1.657, 4.979], [1.065, 5.869, 9.897], [1.829, 2.769, 9.053], [0.14, 7.963, 1.171], [2.114, 5.453, 3.74], [5.358, 4.021, 6.26], [3.221, 0.913, 0.866], [1.314, 0.355, 9.709], [5.719, 1.793, 4.457], [3.227, 6.929, 1.588], [0.223, 1.359, 7.008], [7.49, 4.336, 5.505], [3.221, 8.462, 4.191], [0.522, 1.234, 2.558], [5.394, 9.335, 5.016], [0.709, 10.284, 5.016], [3.395, 4.93, 9.79]]}}, "run_times": ["melt and quenches on learned NEPs in LAMMPS, and an anneal on PET-MAD-S 1.6, 6 runs (116 to 124 atoms): 7,517 to 8,148 s each on 4 vCPUs (AMD EPYC).", "r²SCAN+rVV10 relaxation in VASP, 6 runs (116 to 124 atoms): 364 to 1,250 s each on 16 vCPUs (AMD EPYC, Intel Xeon).", "r²SCAN response to a field in VASP (118 atoms): 784 s on 16 vCPUs (AMD EPYC).", "r²SCAN+rVV10 force constants in VASP (118 atoms): 887 s on 16 vCPUs (AMD EPYC).", "r²SCAN+rVV10 elastic constants in VASP, 6 runs (116 to 124 atoms): 775 to 1,380 s each on 16 vCPUs (AMD EPYC, Intel Xeon).", "HSE06 levels in VASP, 4 runs (118 to 124 atoms): 78 to 185 s each on 16 vCPUs (AMD EPYC).", "r²SCAN optical spectrum in VASP, 4 runs (118 to 124 atoms): 291 to 917 s each on 16 vCPUs (AMD EPYC).", "r²SCAN response to a field in VASP, with no result, 3 runs: 64 to 91 s each on 16 vCPUs (AMD EPYC, Intel Xeon)."]}